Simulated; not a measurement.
{"formula": "CaAgMgF6", "space_group": "P4_2nm", "property": "electric field gradients and quadrupole couplings", "method": {"name": "r²SCAN", "program": "dft", "known_error": "In our tests on 74 crystals, none a known magnet or with a U, 83 quadrupole couplings lay typically 10% from the measured ones, but small ones can be far off, and in four salts with nearly degenerate d orbitals Fe's Mössbauer splittings were mostly 1.6 to 3 times too large."}, "notes": ["The gradients are for atoms at rest. Vzz is the tensor's principal value of largest size. A coupling is the size of eQVzz/h, for the isotope's tabulated quadrupole moment Q (Stone, IAEA, INDC(NDS)-0833, 2021). A site's number counts its element's sites in the structure's order.", "The gradients are those of the magnetic state, whose order, uneven filling of the orbitals or slight distortion can give a site a gradient or an asymmetry that the structure's symmetry forbids. Where it makes a site's atoms differ, the largest is given. An NQR line leaves out the hyperfine field of that order, which would split it.", "The remaining notes are on the crystal's structure and ground state.", "r²SCAN can choose the wrong magnetic order, or give one to a crystal that really has none."], "caution": "Some of these results are doubtful; see the notes after them.", "values": {"sites": {"Ag": {"Vzz_1e21_V_per_m2": 27.4, "asymmetry": 0.2}, "Ca": {"Vzz_1e21_V_per_m2": 2.95, "asymmetry": 0.91, "isotope": "43Ca", "quadrupole_coupling_size_MHz": 2.91, "highest_NQR_line_MHz": 0.569}, "Mg": {"Vzz_1e21_V_per_m2": -1.2, "asymmetry": 0.8, "Vzz_axis": "at right angles to c (towards a neighbouring F)", "isotope": "25Mg", "quadrupole_coupling_size_MHz": 5.8, "highest_NQR_line_MHz": 1.58}, "F1": {"Vzz_1e21_V_per_m2": 4.39, "asymmetry": 0.8}, "F2": {"Vzz_1e21_V_per_m2": 11.4, "asymmetry": 0.38}, "F3": {"Vzz_1e21_V_per_m2": 5.5, "asymmetry": 0.92}}}, "structure": {"cell": {"a": 4.888, "c": 10.283}, "sites": [["Ag", "2a", 0, 0, 0], ["Ca", "2a", 0, 0, 0.3279], ["Mg", "2a", 0, 0, 0.6662], ["F", "4c", 0.185, 0.185, 0.8129], ["F", "4c", 0.1958, 0.1958, 0.5108], ["F", "4c", 0.2173, 0.2173, 0.1653]], "relaxed_in": "r²SCAN", "starting_structure": "a calculated one from the Alexandria database"}, "ground_state": {"method": "r²SCAN", "program": "dft", "energy_above_hull_meV_per_atom": 86, "magnetic_order": "antiferromagnetic"}, "notes_on_the_results": {"notes": ["Where the asymmetry is near 1, Vzz's sign and axis say little.", "The remaining notes are on the crystal's structure and ground state.", "Without a U, the gap in r²SCAN of a compound with moments on an open d shell can be several times too narrow."]}, "run_times": {"this_property": ["r²SCAN single point with electric field gradients (36 atoms, 96 k-points, spin-polarised): 69 s on 16 vCPUs (AMD EPYC)."]}}